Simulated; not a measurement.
{"formula": "CsTlPaBr6", "space_group": "P-31c", "property": "magnetic ground state among collinear orders", "method": {"name": "r²SCAN+rVV10", "program": "dft", "known_error": "On compounds of Ce, Yb and the actinides in our tests, it told rightly whether a magnet has a net moment or is an antiferromagnet in 29 of 41, and gave moments to 30 of 43 that have no magnetic order. Its competing phases and elements may have used any of our builds. Put on one zero, their energies agreed within 0.13 meV per atom in nine of ten, but about one magnetic run in fifty ended in another state."}, "notes": ["The moments are spins alone, and a site's is that within a sphere whose radius is about 0.4 of its atom's shortest bond.", "The values with spin–orbit coupling rest on a further run, with no atom moved and the spins started along c. All the others leave it out.", "Few compounds of Pa have been made, so a missing competing phase is likelier than usual.", "A partly filled 5f shell has several states in r²SCAN, and a calculation can end in one that is up to 0.1 eV per atom above the lowest, with another gap and another ranking of the magnetic orders.", "The moments on protactinium are the spins alone, without the orbital moment, which opposes the spin and is usually as large or larger. The real moments on protactinium, and their order, may be quite different, or they may vanish.", "r²SCAN puts the filled 5f levels of protactinium too high and the empty ones too low, so the real gap may be much wider than r²SCAN's, as it was by 1.5 to 2 eV in our tests of three dioxides.", "With spin–orbit coupling a gap in r²SCAN+rVV10 is usually too narrow, so it needn't be nearer the real one than the gap without."], "caution": "Some of these results are doubtful; see the notes after them.", "values": {"magnetic_order": "ferromagnetic", "kind_of_order_is_decided_in_this_method": false, "net_moment_μB_per_formula_unit": 1.0, "magnetisation_T": 0.032, "site_moments_μB": {"Pa": 0.97}, "with_spin_orbit": {"sizes_of_spin_moments_μB": {"Pa": 0.9}, "net_spin_moment_μB_per_formula_unit": 0.93}, "without_it_on_the_same_k_points": {"sizes_of_spin_moments_μB": {"Pa": 0.97}, "net_spin_moment_μB_per_formula_unit": 1.0}, "list_of_orders": [{"order": "spins opposed in all of the Pa–Pa pairs at 7.59 Å", "energy_meV_per_magnetic_atom": -0.1}, {"order": "spins opposed in 1/3 of the Pa–Pa pairs at 7.59 Å", "energy_meV_per_magnetic_atom": -0.1}, {"order": "spins opposed in half of the Pa–Pa pairs at 7.59 Å", "energy_meV_per_magnetic_atom": -0.1}, {"order": "spins opposed in 2/3 of the Pa–Pa pairs at 7.59 Å", "energy_meV_per_magnetic_atom": 0.0}, {"order": "parallel spins", "energy_meV_per_magnetic_atom": 0}]}, "structure": {"cell": {"a": 8.546, "c": 11.526}, "sites": [["Cs", "2c", "1/3", "2/3", 0.25], ["Tl", "2b", 0, 0, 0], ["Pa", "2d", "2/3", "1/3", 0.25], ["Br", "12i", 0.0724, 0.3888, 0.6116]], "relaxed_in": "r²SCAN+rVV10", "starting_structure": "a calculated one from the Alexandria database"}, "ground_state": {"method": "r²SCAN+rVV10", "program": "dft", "energy_above_hull_meV_per_atom": 70}, "notes_on_the_results": {"notes": ["By their coarse meshes of k-points, the list's energies can be several meV off.", "The magnetic order is undecided, since the lowest states are too close to rank with confidence. One of them has opposed spins and no net moment, and the values are for another. The spins lie 7.6 Å or more apart and hardly couple, so they would be paramagnetic at all but the lowest temperatures.", "No state is clearly lower than this one, of those found from nine collinear starts. The list's distances and energies, per Pa, are from rougher runs with fewer k-points, on the structure relaxed from parallel spins. With the full k-points, and relaxed only where that promised a gain, the best other state lies 0.1 meV per Pa lower. That is so slight that parallel spins are shown by convention. The list leaves out the state without moments, which lies at +611."]}}